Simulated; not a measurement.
{"material": "Pt5TlAs", "space_group": "P4/mmm (123)", "method": "Plane-wave PAW DFT in our DFT code, on a perfect, fully ordered crystal, which may really be disordered, or stable only at another pressure or temperature. The main method, r²SCAN, relaxed it at 0 K within its space group, and searched its primitive cell for a lower electronic or magnetic state. Its Fermi surface is in r²SCAN, PBEsol, LAK (the meta-GGA of Lebeda, Aschebrock and Kümmel), HSE06 and r²SCAN with spin–orbit coupling, all from that structure and any moments, with no further search. Spin–orbit coupling is left out unless it's named. The interpolated bands were cut into sheets at a row of energies, for a thermal mean at 295 K, and Chambers's formula was summed over the electrons' semiclassical orbits on them, without magnetic breakdown. Except in any section on phonons, the scattering isn't calculated. Every state is assumed to have either the same mean free path λ or the same relaxation time, whose size then cancels from the weak-field Hall coefficient.", "definitions": "The Hall tensor R is that of E = (R B) × J, and is negative for electrons. Its mean is a third of its trace. The Hall density is 1/|eR|, from that mean, and counts the carriers only for a single round pocket. ρλ is the resistivity times an equal path, and its mean is that of the mean conductivity. The Hall mobility is the size of the mean R over the mean resistivity, so in an anisotropic metal it mixes directions. It's left out where the anisotropy is extreme, or puts it above the mobility for every choice of axes. The ballistic conductance is per area of the named plane. x lies along a, y in the plane of a and b, and z at right angles to both.", "tests": "Our tests, as shares of a Hall tensor's largest component (or of 0.5e-10 m³/C, if that is more), for assumed scattering: in the main method, finer meshes and sheets moved about 4,000 metals' tensors at 0 K by a median 0.3%, about one in 100 by over 10%, and the worst by 56%. Our own sum over the triangles stands in for the orbits where the usual sheets failed, where ρλ differs over tenfold between directions, or where the tensors at 0 and 295 K lie very far apart. In PBEsol, VASP with BoltzTraP2 repeated 131 cells of up to 8 atoms within a median 2.5% for equal paths and 5% for equal times, though a tenth were over about 20% off, and the worst 73%. The finer settings moved the mean transverse magnetoresistance at 100 T nm by a median 0.3% of itself and up to 20%, where it's over 0.001%. HSE06's k-mesh is twice as coarse as the others', and neither it nor the phonons' meshes were tested.", "lab_check": "Our Hall coefficients missed their lab check, which was fixed beforehand for equal paths. In 15 nonmagnetic compounds at room temperature, two of them silicides and none an aluminide, the main method's differed from the measured ones by a median 59%, with one sign wrong, and 5 of 14 elements' signs were wrong too. For equal times the compounds' differed by 57%, with no sign wrong. With the phonons' own scattering they differed by 39%, with no sign wrong, in the 14 that gave a value. Most of the measurements are of films or were read off figures, and three doubtful ones were left out. Other studies of three of our worst misses, which we looked for only afterwards, differ from those used by up to tenfold and lie nearer to ours, so these figures may overstate our errors up to twofold.", "series": ["Crystals in P4/mmm with 1 As, 1+4 Pt and 1 X in the primitive cell: Hall coefficients", "Crystals in P4/mmm with 1+4 Pt, 1 Tl and 1 X in the primitive cell: Hall coefficients"], "doubts": ["Some of these results are doubtful; see the notes after them."], "with_the_phonons'_scattering": "Its phonons weren't calculated, so its stability is unchecked too.", "Hall_coefficient_at_295_K_for_assumed_scattering_1e-10_m3_C": {"r²SCAN": {"equal_mean_free_paths": {"field along a": -4.48, "field along c": 26.1, "mean": 5.71}, "equal_relaxation_times": {"field along a": 9.19, "field along c": 8.89, "mean": 9.09}}, "PBEsol": {"equal_mean_free_paths": {"field along a": -4.06, "field along c": 25.2, "mean": 5.68}, "equal_relaxation_times": {"field along a": 9.62, "field along c": 8.82, "mean": 9.35}}, "LAK": {"equal_mean_free_paths": {"field along a": -4.94, "field along c": 24.6, "mean": 4.92}, "equal_relaxation_times": {"field along a": 8.84, "field along c": 8.6, "mean": 8.76}}, "HSE06": {"equal_mean_free_paths": {"field along a": -4.57, "field along c": 2.92, "mean": -2.08}, "equal_relaxation_times": {"field along a": 8.53, "field along c": 2.68, "mean": 6.58}}, "r²SCAN with spin–orbit coupling": {"equal_mean_free_paths": {"field along a": -4.52, "field along c": 11.8, "mean": 0.912}, "equal_relaxation_times": {"field along a": 10.4, "field along c": 2.56, "mean": 7.78}}}, "its_mean_for_equal_paths": {"sign": "The methods disagree on its sign.", "range_across_methods_1e-10_m3_C": 7.79, "as_percent_of_their_mean_size": 200.0, "equal_times_give_the_opposite_sign_in": ["HSE06"]}, "from_that_mean": {"r²SCAN": {"sign": "as of holes", "Hall_density_1e22_per_cm3": 1.09, "Hall_density_per_atom": 0.183, "Hall_mobility_for_each_nm_of_path_cm2_V_s": 1.53}, "PBEsol": {"sign": "as of holes", "Hall_density_1e22_per_cm3": 1.1, "Hall_density_per_atom": 0.184, "Hall_mobility_for_each_nm_of_path_cm2_V_s": 1.59}, "LAK": {"sign": "as of holes", "Hall_density_1e22_per_cm3": 1.27, "Hall_density_per_atom": 0.213, "Hall_mobility_for_each_nm_of_path_cm2_V_s": 1.29}}, "by_band_in_r²SCAN_for_equal_paths": {"about": "The bands near the Fermi level, upwards in energy, but for those with next to no part. Two that a screw axis sticks together on a face of the zone count as one.", "bands": [{"percent_of_the_conductivity": 2.9, "part_of_the_mean_Hall_coefficient_1e-10_m3_C": 2.58}, {"percent_of_the_conductivity": 6.2, "part_of_the_mean_Hall_coefficient_1e-10_m3_C": 3.77}, {"percent_of_the_conductivity": 40.9, "part_of_the_mean_Hall_coefficient_1e-10_m3_C": 8.25}, {"percent_of_the_conductivity": 50.1, "part_of_the_mean_Hall_coefficient_1e-10_m3_C": -8.88}, {"percent_of_the_conductivity": 0.0, "part_of_the_mean_Hall_coefficient_1e-10_m3_C": -0.016}]}, "magnetoresistance": {"about": "The rise of the resistivity in a field, in % and to no finer than 0.001, for equal paths. It depends only on the field times the path. A mean is over fields and currents along x, y and z. These values have no lab check.", "transverse_mean": {"r²SCAN": {"100 T nm": 1.5, "1000 T nm": 46.0}, "PBEsol": {"100 T nm": 1.5, "1000 T nm": 45.0}, "LAK": {"100 T nm": 1.6, "1000 T nm": 46.0}, "HSE06": {"100 T nm": 1.2, "1000 T nm": 44.0}, "r²SCAN with spin–orbit coupling": {"100 T nm": 1.1, "1000 T nm": 45.0}}, "longitudinal_mean": {"r²SCAN": {"100 T nm": 0.37, "1000 T nm": 10.0}, "PBEsol": {"100 T nm": 0.39, "1000 T nm": 10.0}, "LAK": {"100 T nm": 0.35, "1000 T nm": 10.0}, "HSE06": {"100 T nm": 0.3, "1000 T nm": 11.0}, "r²SCAN with spin–orbit coupling": {"100 T nm": 0.3, "1000 T nm": 13.0}}, "in_r²SCAN_at_100_T_nm": {"field along x": {"current along x": 0.47, "current along y": 1.6, "current along z": 1.4}, "field along y": {"current along x": 1.6, "current along y": 0.47, "current along z": 1.4}, "field along z": {"current along x": 1.6, "current along y": 1.6, "current along z": 0.18}}}, "Fermi_surface": {"r²SCAN": {"rho_lambda_1e-16_ohm_m2": {"along a": 42.8, "along c": 29.6, "mean": 37.3}, "mean_speed_1e5_m_s": 6.68, "ballistic_conductance_1e15_S_m2": {"(001)": 0.221, "(100)": 0.175, "(110)": 0.187, "(101)": 0.198, "(111)": 0.197}}, "PBEsol": {"rho_lambda_1e-16_ohm_m2": {"along a": 41.3, "along c": 28.3, "mean": 35.8}, "mean_speed_1e5_m_s": 6.23, "ballistic_conductance_1e15_S_m2": {"(001)": 0.228, "(100)": 0.181, "(110)": 0.193, "(101)": 0.206, "(111)": 0.204}}, "LAK": {"rho_lambda_1e-16_ohm_m2": {"along a": 43.8, "along c": 30.4, "mean": 38.2}, "mean_speed_1e5_m_s": 6.89, "ballistic_conductance_1e15_S_m2": {"(001)": 0.217, "(100)": 0.171, "(110)": 0.184, "(101)": 0.192, "(111)": 0.192}}, "HSE06": {"rho_lambda_1e-16_ohm_m2": {"along a": 55.9, "along c": 34.4, "mean": 46.3}, "mean_speed_1e5_m_s": 8.87, "ballistic_conductance_1e15_S_m2": {"(001)": 0.194, "(100)": 0.143, "(110)": 0.148, "(101)": 0.157, "(111)": 0.154}}, "r²SCAN with spin–orbit coupling": {"rho_lambda_1e-16_ohm_m2": {"along a": 51.1, "along c": 29.6, "mean": 41.1}, "mean_speed_1e5_m_s": 6.44, "ballistic_conductance_1e15_S_m2": {"(001)": 0.219, "(100)": 0.154, "(110)": 0.163, "(101)": 0.177, "(111)": 0.172}}}, "at_0_K": {"Hall_coefficient_1e-10_m3_C": {"r²SCAN": {"equal_mean_free_paths": {"field along a": -4.84, "field along c": 30.9, "mean": 7.07}, "equal_relaxation_times": {"field along a": 9.14, "field along c": 9.03, "mean": 9.11}}, "HSE06": {"equal_mean_free_paths": {"field along a": -4.46, "field along c": -2.44, "mean": -3.79}, "equal_relaxation_times": {"field along a": 8.61, "field along c": 2.11, "mean": 6.44}}, "r²SCAN with spin–orbit coupling": {"equal_mean_free_paths": {"field along a": -5.58, "field along c": 7.49, "mean": -1.23}, "equal_relaxation_times": {"field along a": 10.5, "field along c": 2.26, "mean": 7.77}}}, "largest_change_of_a_component_with_finer_meshes_and_sheets_in_r²SCAN": {"equal_mean_free_paths": {"1e-10_m3_C": 0.022, "percent_of_the_largest_component": 0.1}, "equal_relaxation_times": {"1e-10_m3_C": 0.041, "percent_of_the_largest_component": 0.4}}}, "copper_calculated_likewise": {"Hall_coefficient_at_295_K_1e-10_m3_C": {"with_the_phonons'_scattering": {"r²SCAN": -0.399, "PBEsol": -0.389, "RPBE": -0.477}, "equal_mean_free_paths": {"r²SCAN": -0.357, "PBEsol": -0.358, "LAK": -0.35, "HSE06": -0.375}, "equal_relaxation_times": {"r²SCAN": -0.452, "PBEsol": -0.453, "LAK": -0.444, "HSE06": -0.472}}, "transverse_magnetoresistance_at_100_T_nm_percent": {"r²SCAN": 0.027, "PBEsol": 0.027, "LAK": 0.027, "HSE06": 0.028}}, "structure_in_r²SCAN": {"conventional_cell": {"lengths_A": [4.0344, 4.0344, 7.2025], "angles_deg": [90.0, 90.0, 90.0]}, "primitive_vectors_A": [[4.0344, 0.0, 0.0], [0.0, 4.0344, 0.0], [0.0, 0.0, 7.2025]], "fractional_sites": [["Pt", 0.0, 0.0, 0.0], ["Pt", 0.0, 0.5, 0.2913], ["Pt", 0.5, 0.0, 0.2913], ["Pt", 0.0, 0.5, 0.7087], ["Pt", 0.5, 0.0, 0.7087], ["Tl", 0.5, 0.5, 0.0], ["As", 0.0, 0.0, 0.5]]}, "notes_on_the_results": {"doubts": ["For a field along at least one axis, the Hall coefficient's sign depends on the scattering.", "In r²SCAN its bands' parts of the mean Hall coefficient for equal paths nearly cancel, so unequal scattering could change even its sign."]}, "run_times": ["r²SCAN relaxation of the crystal, with a search for lower electronic states, in our DFT code (7 atoms): 149 s on 32 vCPUs (AMD EPYC 9755).", "r²SCAN Fermi sheets at 295 K, with their orbits in a magnetic field, in our DFT code (7 atoms): 187 s on 16 vCPUs (Intel Xeon).", "r²SCAN Fermi sheets at 0 K, with their orbits in a magnetic field, in our DFT code, 2 runs (7 atoms): 35 to 47 s each on 16 vCPUs (Intel Xeon).", "PBEsol Fermi sheets at 295 K, with their orbits in a magnetic field, in our DFT code (7 atoms): 314 s on 16 vCPUs (Intel Xeon).", "LAK Fermi sheets at 295 K, with their orbits in a magnetic field, in our DFT code (7 atoms): 245 s on 16 vCPUs (AMD EPYC 9755).", "HSE06 Fermi sheets at 295 K, with their orbits in a magnetic field, in our DFT code (7 atoms): 99 s on 16 vCPUs (AMD EPYC).", "HSE06 Fermi sheets at 0 K, with their orbits in a magnetic field, in our DFT code (7 atoms): 40 s on 16 vCPUs (AMD EPYC).", "r²SCAN with spin–orbit coupling Fermi sheets at 295 K, with their orbits in a magnetic field, in our DFT code (7 atoms): 256 s on 16 vCPUs (Intel Xeon).", "r²SCAN with spin–orbit coupling Fermi sheets at 0 K, with their orbits in a magnetic field, in our DFT code (7 atoms): 99 s on 16 vCPUs (Intel Xeon)."]}